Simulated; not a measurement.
{"formula": "Mn3GeC", "space_group": "I4/mcm", "property": "Raman spectrum", "method": {"name": "harmonic modes at Γ, from force constants by displacements in r²SCAN", "program": "The DFT code, with our own scripts for the modes and their symmetries", "known_error": "In our tests on 8 metals, half of 23 measured Raman lines were met within 2.1%, but three were 13 to 15% off."}, "notes": ["The lines' areas aren't calculated.", "Scattering by magnons is left out.", "The k-points can move a metal's low modes far: in our tests a denser mesh raised one by half in one metal, and made a large imaginary one real in another.", "The remaining notes are on the crystal's structure and ground state.", "A real form can lie above another if it is made at high pressure or temperature. DFT can also misrank two forms, as r²SCAN puts rutile above anatase, and hcp Co above bcc.", "r²SCAN can give a metal moments that are too large, or that the real one lacks, and can choose the wrong order."], "caution": "Some of these results are doubtful; see the notes after them.", "values": {"lines_allowed_by_symmetry": 7, "strongest_line_cm-1": null, "strongest_line_percent_of_area": null, "strongest_line_efficiency_1e-9_per_cm_per_sr": null, "total_efficiency_1e-9_per_cm_per_sr": null, "lines": [{"frequency_cm-1": 125, "symmetry": "Eg", "kinetic_energy_and_motion": "Ge 52%, Mn 48%"}, {"frequency_cm-1": 186, "symmetry": "Eg", "kinetic_energy_and_motion": "Mn 71%, Ge 29%"}, {"frequency_cm-1": 200, "symmetry": "A1g", "kinetic_energy_and_motion": "Mn 100%"}, {"frequency_cm-1": 210, "symmetry": "B2g", "kinetic_energy_and_motion": "Ge 83%, Mn 17%"}, {"frequency_cm-1": 254, "symmetry": "B2g", "kinetic_energy_and_motion": "Mn 83%, Ge 17%"}, {"frequency_cm-1": 264, "symmetry": "B1g", "kinetic_energy_and_motion": "Mn 100%"}, {"frequency_cm-1": 267, "symmetry": "Eg", "kinetic_energy_and_motion": "Mn 80%, Ge 20%"}], "optical_modes_by_where_symmetry_allows_them": {"Raman": "A1g + B1g + 2B2g + 3Eg", "infrared": "3A2u + 5Eu", "neither Raman nor infrared": "A1u + 2A2g + B1u"}}, "structure": {"cell": {"a": 5.28, "c": 8.343}, "sites": [["Mn", "4a", 0, 0, 0.25], ["Mn", "8h", 0.1727, 0.6727, 0], ["Ge", "4b", 0, 0.5, 0.25], ["C", "4c", 0, 0, 0]], "relaxed_in": "r²SCAN", "starting_structure": "a measured one from the Crystallography Open Database"}, "ground_state": {"method": "r²SCAN", "program": "dft", "energy_above_hull_meV_per_atom": 37, "magnetic_order": "ferrimagnetic"}, "notes_on_the_results": {"notes": ["In r²SCAN the crystal has no gap, so any laser would be in resonance.", "A separate calculation of its harmonic spectrum, by frozen waves, found no imaginary mode at its own wavevectors.", "The remaining notes are on the crystal's structure and ground state.", "The crystal lies 37 meV per atom above another structure of this formula, one built by analogy with a form of V₃GeC, in space group Cmcm."]}, "run_times": {"this_property": ["r²SCAN finite-difference Γ-point phonons with their ground state (10 atoms, 800 k-points, spin-polarised): 7.9 min on 16 vCPUs (AMD EPYC)."]}}